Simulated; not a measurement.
{"formula": "Cs2TaBr4F2", "space_group": "C2/m", "property": "Bader charges", "method": {"name": "r²SCAN+rVV10, with Bader's analysis of the density", "program": "our DFT code", "known_error": "In our tests on over 100 crystals, our DFT code's and VASP's mean charges of an element differed by 0.01 e in the median, and by about 0.3 e at most, in perchlorates, where our DFT code's match a calculation with all the electrons."}, "notes": ["A Bader charge is not an oxidation state: in a salt it's usually smaller, and in an alloy it also counts how the atoms share the space.", "Our own script averages the atoms' charges, and gives any maximum of the density on a bond between two like atoms of a non-metal or metalloid to those atoms.", "The values leave out spin–orbit coupling.", "The remaining notes are on the crystal's structure and ground state.", "Without a U, the gap in r²SCAN+rVV10 of a compound with moments on an open d shell can be several times too narrow.", "The magnetic orders were compared without spin–orbit coupling, which is strong on Ta, and can change which is lowest.", "r²SCAN+rVV10 can choose the wrong magnetic order, or give one to a crystal that really has none."], "values": {"mean_charges_e": {"Cs": 0.87, "Ta": 2.35, "Br": -0.66, "F": -0.73}, "mean_basin_volumes_Å3": {"Cs": 37.2, "Ta": 12.6, "Br": 38.8, "F": 17.7}}, "structure": {"cell": {"a": 9.878, "b": 10.715, "c": 7.3, "beta": 132.3}, "sites": [["Cs", "4g", 0, 0.2112, 0], ["Ta", "2c", 0, 0, 0.5], ["Br", "4h", 0, 0.2436, 0.5], ["Br", "4i", 0.2869, 0, 0.9728], ["F", "4i", 0.1475, 0, 0.4183]], "relaxed_in": "r²SCAN+rVV10", "starting_structure": "a calculated one, made by putting other elements into a structure from the Materials Project or the Crystallography Open Database and relaxing it with the learned potential PET-OMat"}, "ground_state": {"method": "r²SCAN+rVV10", "program": "our DFT code", "energy_above_hull_meV_per_atom": 22, "magnetic_order": "antiferromagnetic"}, "notes_on_the_results": {"notes": ["The basins leave out 3% of the cell, where the density is under 0.001 electrons per bohr³."]}, "run_times": {"this_property": ["Our DFT code, r²SCAN+rVV10 single point with Bader charges (18 atoms, 64 k-points, spin-polarised): 29 s on 16 vCPUs (Intel Xeon)."]}}